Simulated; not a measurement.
{"formula": "La2Pt4BiSb3", "space_group": "P-4m2", "property": "band gap", "method": {"name": "HSE06, without phonons or spin–orbit coupling, but for the values that name the coupling", "program": "dft", "known_error": "In our tests HSE06 closed several narrow gaps, of up to 0.3 eV, and an optical one of 0.75 eV. A zero can also be false where the real crystal has a lower symmetry."}, "structure": {"cell": {"a": 4.725, "c": 10.538}, "sites": [["La", "2g", 0, 0.5, 0.2309], ["Pt", "1a", 0, 0, 0], ["Pt", "1b", 0.5, 0.5, 0], ["Pt", "2g", 0, 0.5, 0.6311], ["Bi", "1c", 0.5, 0.5, 0.5], ["Sb", "1d", 0, 0, 0.5], ["Sb", "2g", 0, 0.5, 0.8761]], "relaxed_in": "r²SCAN", "starting_structure": "a calculated one from the Alexandria database"}, "values": {"band_gap_eV": 0.0, "band_gap_with_spin_orbit_eV": 0.0}, "ground_state": {"method": "r²SCAN", "program": "dft", "energy_above_hull_meV_per_atom": 50, "band_gap_eV": 0.0, "band_gap_with_spin_orbit_eV": 0.0, "magnetic_order": "none"}, "notes_on_the_results": {"notes": ["When HSE06 is made self-consistent with spin–orbit coupling, there is still no gap."]}, "run_times": {"this_property": ["HSE06 single point with band energies (10 atoms, 64 k-points, bands at 4 k-points): 46 s on 16 vCPUs (AMD EPYC).", "r²SCAN+SOC single point with band energies (10 atoms, 128 k-points, with a search for the band edges over many further k-points): 53 s on 16 vCPUs (AMD EPYC).", "HSE06+SOC single point with band energies (10 atoms, 64 k-points, bands at 1 k-point): 2.5 min on 32 vCPUs (AMD EPYC).", "Together these used 1.8 vCPU-hours."]}}